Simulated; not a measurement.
{"formula": "CoRh6Pt2", "space_group": "C2/m", "property": "magnetic ground state among collinear orders", "method": {"name": "r²SCAN", "program": "dft", "known_error": "On metals of V to Ni other than oxides and halides in our tests, it told rightly whether a magnet has a net moment or is an antiferromagnet in 82 of 96, made strong magnets' net moments 14% too large on average, and gave moments to 13 of 22 that have no magnetic order. Its competing phases and elements may have used any of our builds. Put on one zero, their energies agreed within 0.13 meV per atom in nine of ten, but about one magnetic run in fifty ended in another state."}, "notes": ["The moments are spins alone, and a site's is that within a sphere whose radius is about 0.4 of its atom's shortest bond.", "A label such as Rh1 counts that element's sites, in the structure's order.", "The values with spin–orbit coupling rest on a further run, with no atom moved and the spins started along c. All the others leave it out.", "r²SCAN puts the magnetic metals Cr, Fe and Co too low in energy beside many of their compounds, so one that has been made can seem unstable, most of all where that element is among its competing phases.", "Plain r²SCAN's moments in the antiferromagnetic metals that we tested were about right where the measured ones are large, but 1 to 2 μB too high where those are about 2 μB or less. Plain r²SCAN also gives moments, small or large, to many metals that have no magnetic order."], "caution": "Some of these results are doubtful; see the notes after them.", "structure": {"cell": {"a": 8.525, "b": 3.809, "c": 8.1, "beta": 108.5}, "sites": [["Co", "2a", 0, 0, 0], ["Rh", "4i", 0.0024, 0, 0.6776], ["Rh", "4i", 0.3315, 0, 0.1055], ["Rh", "4i", 0.3407, 0, 0.7877], ["Pt", "4i", 0.3337, 0, 0.4421]], "relaxed_in": "r²SCAN", "starting_structure": "a calculated one from the Alexandria database"}, "values": {"magnetic_order": "antiferromagnetic", "kind_of_order_is_decided_in_this_method": true, "net_moment_μB_per_formula_unit": 0.0, "site_moments_μB": {"Co": [2.28, -2.28], "Rh1": [0.3, -0.3], "Rh2": [0.37, -0.37], "Rh3": [0.33, -0.33], "Pt": [0.05, -0.05]}, "with_spin_orbit": {"sizes_of_spin_moments_μB": {"Co": 2.27, "Rh": 0.32}}, "without_it_on_the_same_k_points": {"sizes_of_spin_moments_μB": {"Co": 2.28, "Rh": 0.33}}, "list_of_orders": [{"order": "the ground state's order (spins opposed in none of the Co–Co pairs at 3.81 Å, none at 4.67 Å and all at 8.10 Å)", "energy_meV_per_magnetic_atom": -25}, {"order": "parallel spins", "energy_meV_per_magnetic_atom": 0}, {"order": "spins opposed in half of the Co–Co pairs at 3.81 Å, 1/4 at 4.67 Å and 1/4 at 8.10 Å", "energy_meV_per_magnetic_atom": 16.3}, {"order": "spins opposed in none of the Co–Co pairs at 3.81 Å, all at 4.67 Å and all at 8.10 Å", "energy_meV_per_magnetic_atom": 55}, {"order": "spins opposed in all of the Co–Co pairs at 3.81 Å, half at 4.67 Å and half at 8.10 Å", "energy_meV_per_magnetic_atom": 72}]}, "ground_state": {"method": "r²SCAN", "program": "dft", "energy_above_hull_meV_per_atom": 40}, "notes_on_the_results": {"notes": ["By their coarse meshes of k-points, the list's energies can be several meV off.", "Spins are parallel out to 7.62 Å, and opposed in all of the Co–Co pairs at 8.10 Å and in none at 8.53 Å. The spins form alternating (001) layers, 7.7 Å apart.", "This is the lowest state found from nine collinear starts. The list's distances and energies, per Co, are from rougher runs with fewer k-points, on the structure relaxed from parallel spins. With the two compared states relaxed and with the full k-points, this state lies 21 meV per Co below parallel spins. The list leaves out further states, from +62 up."]}}